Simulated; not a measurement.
{"formula": "NiCoP2S6", "space_group": "C2", "property": "relaxed structure and formation energy", "method": {"name": "r²SCAN+rVV10", "program": "dft", "known_error": "On layered crystals in our tests, it missed measured formation enthalpies by 0.08 eV per atom and volumes by 1.9% on average. Its competing phases and elements may have used any of our builds. Put on one zero, their energies agreed within 0.13 meV per atom in nine of ten, but about one magnetic run in fifty ended in another state."}, "notes": ["A learned potential took the relaxation's first steps, and DFT finished it. No distortion of lower symmetry was looked for, except any that an order of spins or orbitals brings, so the crystal may be unstable against one.", "The hull is built from a list of measured and predicted phases of these elements, in the same method. Most of those were relaxed by a learned potential and then loosely by DFT, which in a few left the potential's cell as it was.", "In our tests the cohesive energies of 22 transition metals missed by 0.4 eV per atom on average, and a compound carries its elements' errors in proportion.", "A label such as S1 counts that element's sites, in the structure's order.", "Through its 6 S, Ni shares edges with 3 Co, and corners with 6 P. Through its 6 S, Co shares edges with 3 Ni, and corners with 6 P. Through its 3 S, P shares corners with 3 Ni and 3 Co.", "Our list of phases has no other structure of this formula, so none was compared.", "Its gap is called direct or indirect in the zone of the magnetic cell, which is twice as large as the crystal's primitive cell and folds its bands.", "Without a U, the gap in r²SCAN+rVV10 of a compound with moments on an open d shell can be several times too narrow.", "r²SCAN+rVV10 can choose the wrong magnetic order, or give one to a crystal that really has none."], "values": {"formation_energy_eV_per_atom": -0.4, "energy_above_hull_meV_per_atom": 26, "cohesive_energy_eV_per_atom": 3.94, "band_gap_eV": 1.05, "gap_is_direct": false, "least_direct_gap_eV": 1.07, "density_g_per_cm3": 3.3, "volume_Å3_per_atom": 18.74, "magnetic_order": "antiferromagnetic", "kind_of_order_is_decided_in_this_method": true, "net_moment_μB_per_formula_unit": 0.0, "dimensions_of_bonding": 2, "is_polar": true, "nearest_neighbours_Å": {"P–S": 2.04, "Ni–S": 2.44, "Co–S": 2.48}, "neighbours": {"Ni": "6 S (4 at 2.44 and 2 at 2.45 Å) [NiS₆ octahedron, angles 85 to 96°]", "Co": "6 S at 2.48 Å [CoS₆ octahedron, angles 86 to 96°]", "P": "3 S at 2.04 Å and 1 P at 2.17 Å", "S1": "1 P at 2.04 Å, 1 Ni at 2.44 Å and 1 Co at 2.48 Å", "S2": "1 P at 2.04 Å, 1 Ni at 2.44 Å and 1 Co at 2.48 Å", "S3": "1 P at 2.04 Å, 1 Ni at 2.45 Å and 1 Co at 2.48 Å"}, "shortest_distances_of_other_pairs_Å": {"Ni–Co": 3.37}, "lowest_mixture_of_other_formulas": [{"formula": "NiPS3", "space_group": "C2/m", "share_of_atoms": 0.5, "formation_energy_eV_per_atom": -0.428, "structure_is_from": "the Materials Project"}, {"formula": "P4S10", "space_group": "P-1", "share_of_atoms": 0.2, "formation_energy_eV_per_atom": -0.209, "structure_is_from": "the Materials Project"}, {"formula": "CoS2", "space_group": "Pa-3", "share_of_atoms": 0.171, "formation_energy_eV_per_atom": -0.504, "structure_is_from": "the Materials Project"}, {"formula": "CoPS", "space_group": "Pca2_1", "share_of_atoms": 0.129, "formation_energy_eV_per_atom": -0.645, "structure_is_by_analogy": true}], "energy_above_that_mixture_meV_per_atom": 26}, "structure": {"cell": {"a": 5.844, "b": 10.13, "c": 6.621, "beta": 107.02}, "sites": [["Ni", "2a", 0, 0, 0], ["Co", "2a", 0, 0.3334, 0], ["P", "4c", 0.0579, 0.6665, 0.1712], ["S", "4c", 0.2405, 0.164, 0.2414], ["S", "4c", 0.2544, 0.4977, 0.241], ["S", "4c", 0.253, 0.3378, 0.7584]], "relaxed_in": "r²SCAN+rVV10", "before_relaxation": {"source": "a calculated one from the Alexandria database", "space_group": "C2", "cell": {"a": 5.792, "b": 10.031, "c": 7.274, "beta": 105.82}, "sites": [["Ni", "2a", 0, 0, 0], ["Co", "2a", 0, 0.3336, 0], ["P", "4c", 0.0538, 0.667, 0.1563], ["S", "4c", 0.2207, 0.1731, 0.2086], ["S", "4c", 0.2377, 0.4884, 0.2086], ["S", "4c", 0.2438, 0.3394, 0.7915]]}}, "notes_on_the_results": {"notes": ["The strongest bonds, judged by their lengths, form layers, and the shortest contact between those is P–S at 3.72 Å.", "The formation energy is relative to ferromagnetic fcc Ni, ferromagnetic fcc Co (lower in r²SCAN+rVV10 than its usual form), black P (measured enthalpies usually start from red P or else from white P, which lies higher) and orthorhombic S₈."]}, "run_times": {"relaxation_and_ground_state": ["The learned potential PET-OMat, first guess at the structure, which DFT may not use (10 atoms): 9 s on 4 vCPUs (Intel Xeon).", "r²SCAN+rVV10 single point, 5 runs (10 atoms): from 11 s (100 k-points, light settings) to 28 s (100 k-points, spin-polarised, light settings) on 4 vCPUs (AMD EPYC), summing to 1.8 min.", "r²SCAN+rVV10 single point, 38 runs (spin-polarised): from 11 s (20 atoms, 48 k-points, light settings) to 32 s (20 atoms, 120 k-points, light settings) on 16 vCPUs, summing to 11 min.", "r²SCAN+rVV10 relaxation, 17 runs (spin-polarised): from 19 s (20 atoms, 24 k-points, 6 steps) to 1.9 min (40 atoms, 36 k-points, 11 steps) on 16 vCPUs, summing to 11 min.", "r²SCAN+rVV10 single point with band energies, 2 runs (20 atoms, 120 k-points, spin-polarised): 47 s (bands at 18 k-points) and 51 s (bands at 77 k-points) on 16 vCPUs (AMD EPYC).", "Together these used 6.4 vCPU-hours."]}}